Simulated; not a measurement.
{"formula": "Na2Mg(SeO4)2·2H2O", "space_group": "P-1", "property": "electric field gradients and quadrupole couplings", "method": {"name": "r²SCAN", "program": "dft", "known_error": "In our tests on 74 crystals, 83 quadrupole couplings of various elements lay typically 10% from the measured ones, and within 25% four times in five, though small ones can be far off."}, "notes": ["The gradients are for atoms at rest. Vzz is the tensor's principal value of largest size. A coupling is the size of eQVzz/h, for the isotope's tabulated quadrupole moment Q (Stone, IAEA, INDC(NDS)-0833, 2021). A site's number counts its element's sites in the structure's order.", "Our tests had no ²H. Where water or a CH₃, NH₃ or NH₄ group turns, a measured coupling is an average, and can be far smaller.", "The remaining notes are on the crystal's structure and ground state.", "The gap in r²SCAN is typically 20 to 30% too narrow, by our tests."], "values": {"sites": {"Na": {"Vzz_1e21_V_per_m2": -0.96, "asymmetry": 0.54, "Vzz_axis": "towards a neighbouring O", "isotope": "23Na", "quadrupole_coupling_size_MHz": 2.42, "highest_NQR_line_MHz": 1.27}, "Mg": {"Vzz_1e21_V_per_m2": -1.39, "asymmetry": 0.55, "isotope": "25Mg", "quadrupole_coupling_size_MHz": 6.69, "highest_NQR_line_MHz": 1.91}, "H1": {"Vzz_1e21_V_per_m2": 3.14, "asymmetry": 0.15, "isotope": "2H", "quadrupole_coupling_size_MHz": 0.217, "highest_NQR_line_MHz": 0.171}, "H2": {"Vzz_1e21_V_per_m2": 3.38, "asymmetry": 0.13, "isotope": "2H", "quadrupole_coupling_size_MHz": 0.234, "highest_NQR_line_MHz": 0.183}, "Se": {"Vzz_1e21_V_per_m2": -2.96, "asymmetry": 0.34}, "O1": {"Vzz_1e21_V_per_m2": -13.1, "asymmetry": 0.77, "isotope": "17O", "quadrupole_coupling_size_MHz": 8.1, "highest_NQR_line_MHz": 2.23}, "O2": {"Vzz_1e21_V_per_m2": 17.2, "asymmetry": 0.05, "isotope": "17O", "quadrupole_coupling_size_MHz": 10.7, "highest_NQR_line_MHz": 3.2}, "O3": {"Vzz_1e21_V_per_m2": 17.1, "asymmetry": 0.07, "isotope": "17O", "quadrupole_coupling_size_MHz": 10.6, "highest_NQR_line_MHz": 3.16}, "O4": {"Vzz_1e21_V_per_m2": 18.1, "asymmetry": 0.07, "isotope": "17O", "quadrupole_coupling_size_MHz": 11.2, "highest_NQR_line_MHz": 3.36}, "O5": {"Vzz_1e21_V_per_m2": 16.9, "asymmetry": 0.08, "isotope": "17O", "quadrupole_coupling_size_MHz": 10.5, "highest_NQR_line_MHz": 3.14}}}, "structure": {"cell": {"a": 5.533, "b": 5.918, "c": 7.191, "alpha": 108.45, "beta": 98.67, "gamma": 107.39}, "sites": [["Na", "2i", 0.3405, 0.7171, 0.2521], ["Mg", "1a", 0, 0, 0], ["H", "2i", 0.079, 0.1545, 0.7002], ["H", "2i", 0.1419, 0.1202, 0.3901], ["Se", "2i", 0.3331, 0.6662, 0.7594], ["O", "2i", 0.068, 0.9588, 0.2703], ["O", "2i", 0.0912, 0.6678, 0.8705], ["O", "2i", 0.2846, 0.3643, 0.6274], ["O", "2i", 0.3501, 0.8319, 0.6163], ["O", "2i", 0.3919, 0.2301, 0.058]], "relaxed_in": "r²SCAN", "starting_structure": "a calculated one from the Open Quantum Materials Database"}, "ground_state": {"method": "r²SCAN", "program": "dft", "energy_above_hull_meV_per_atom": 0, "magnetic_order": "none"}, "run_times": {"this_property": ["r²SCAN single point with electric field gradients (19 atoms, 210 k-points): 9 s on 16 vCPUs (AMD EPYC)."]}}